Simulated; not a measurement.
{"formula": "ZrMnCoP2", "space_group": "I-4m2", "property": "orbital make-up of the electronic states", "method": {"name": "r²SCAN, with Löwdin's projections of the states", "program": "our DFT code", "known_error": "In our tests on 61 crystals, our DFT code and VASP agreed within 0.05 eV on a centre and 1 point on a share nine times in ten, but another choice of orbitals often changes a share by 10 to 60% of itself, and typically moves a centre by 0.1 eV, or by 0.3 for an early metal's d and 0.7 for a metal's p."}, "notes": ["Our DFT code projects the states on free atoms' orbitals, made orthogonal by Löwdin's method, and our own script averages over energy, so counts and shares are approximate.", "A shell's centre is the mean energy of the middle 80% of its filled states, over all its element's atoms, and its marks are the means around their 10% and 90% points. Its count includes its share of the bonds, so a formally empty shell has one too.", "Energies are from the Fermi level, and states are counted down to −12 eV, or −17 for Zr 4d and P 3p. A shell may have gaps between its marks, so its centre is a mean and needn't be a level. Weight in a distant band can pull a mark far out, and the centre too.", "Densities of states are of both spins, and are converged to about 5%, except beside narrow peaks and in dips. Those at the Fermi level are averaged over about 0.1 eV, so beside a steep edge they take in its tail.", "The rest of the states lies in shells that aren't named, such as most elements' outer s, or in no orbital, as between the atoms. Most metals' empty p shells aren't projected on, so their neighbours' counts and shares take in part of that weight.", "The remaining notes are on the crystal's structure and ground state.", "r²SCAN puts the magnetic metals Cr, Fe and Co too low in energy beside many of their compounds, so one that has been made can seem unstable, most of all where that element is among its competing phases."], "structure": {"cell": {"a": 3.717, "c": 9.245}, "sites": [["Zr", "2a", 0, 0, 0], ["Mn", "2c", 0, 0.5, 0.25], ["Co", "2d", 0, 0.5, 0.75], ["P", "4e", 0, 0, 0.3744]], "relaxed_in": "r²SCAN", "starting_structure": "a calculated one from the Alexandria database"}, "values": {"filled_shells": {"Zr 4d": {"electrons_per_atom": 3.2, "centre_eV": -3.31, "lower_mark_eV": -8.8, "upper_mark_eV": -0.6}, "Mn 3d": {"electrons_per_atom": 6.2, "centre_eV": -2.1, "lower_mark_eV": -5.4, "upper_mark_eV": -0.6}, "Co 3d": {"electrons_per_atom": 8.0, "centre_eV": -2.59, "lower_mark_eV": -5.2, "upper_mark_eV": -0.9}, "P 3p": {"electrons_per_atom": 3.6, "centre_eV": -5.79, "lower_mark_eV": -8.3, "upper_mark_eV": -3.5}}, "states_at_the_fermi_level_per_eV_per_atom": 0.48, "mean_states_per_eV_per_atom_in_ranges_from_the_fermi_level": {"−1.5 to 0 eV": 0.86, "−0.3 to 0 eV": 0.44, "0 to 0.3 eV": 0.45, "0 to 1.5 eV": 0.59}, "shares_at_the_fermi_level_percent": {"Mn 3d": 40, "Zr 4d": 28, "Co 3d": 17, "P 3p": 6, "the rest": 9}, "states_at_the_fermi_level_per_eV_per_atom_of_its_element": {"Zr 4d": 0.68, "Mn 3d": 0.95, "Co 3d": 0.41, "P 3p": 0.072}}, "ground_state": {"method": "r²SCAN", "program": "our DFT code", "energy_above_hull_meV_per_atom": 168, "magnetic_order": "none"}, "notes_on_the_results": {"notes": ["Within 1.5 eV of the Fermi level the density of states, per eV and atom and averaged over about 0.1 eV, is highest (1.88) at −1.15 eV. It stays above half of that from −1.38 to −0.88 eV. Within 1.5 eV of the Fermi level it is lowest (0.27) at +1.35 eV."]}, "run_times": {"this_property": ["Our DFT code, r²SCAN single point with density of states (5 atoms, 10×10×10 k-mesh, 19×19×19 k-mesh for the density of states): 63 s on 4 vCPUs (Intel Xeon)."]}}